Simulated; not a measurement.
{"formula": "MgFe2", "space_group": "P6_3/mmc", "property": "plasma frequency and Fermi velocity", "method": {"name": "r²SCAN", "program": "The DFT code and BoltzTraP2 26.3.1", "known_error": "In our tests on 28 metals, its plasma frequencies missed the measured ones by 13% in the median and were mostly too high, most of all in the magnets Fe and FeSn, at 1.7 and 2.6 times the measured."}, "notes": ["BoltzTraP2 interpolated the bands from 105 irreducible k-points. The sums over the Fermi surface are at 300 K, without spin–orbit coupling. The plasma frequency is Drude's, unscreened. All electrons are taken to have one mean free path λ, which isn't calculated. Correlations that make electrons heavier are left out.", "These are the figures of the magnetic order that is given, and can change much with that order.", "The remaining notes are on the crystal's structure and ground state.", "r²SCAN puts the magnetic metals Cr, Fe and Co too low in energy beside many of their compounds, so one that has been made can seem unstable, most of all where that element is among its competing phases.", "r²SCAN can give a metal moments that are too large, or that the real one lacks, and can choose the wrong order."], "caution": "The crystal's structure or ground state is in some doubt; see the notes after the results.", "values": {"plasma_frequency_eV": 4.74, "rms_fermi_velocity_1e5_m_per_s": 5.6, "resistivity_times_mean_free_path_1e-16_ohm_m2": 15.5, "lowest_plasma_frequency_eV": 4.68, "highest_plasma_frequency_eV": 4.86, "resistivity_times_mean_free_path_along_best_axis_1e-16_ohm_m2": 13.3, "resistivity_times_mean_free_path_along_worst_axis_1e-16_ohm_m2": 16.9, "spin_polarisation_of_current_percent": 86}, "structure": {"cell": {"a": 4.991, "c": 8.05}, "sites": [["Mg", "4f", "1/3", "2/3", 0.0608], ["Fe", "2a", 0, 0, 0], ["Fe", "6h", 0.8348, 0.6696, 0.25]], "relaxed_in": "r²SCAN", "starting_structure": "a calculated one from the Open Quantum Materials Database"}, "ground_state": {"method": "r²SCAN", "program": "dft", "energy_above_hull_meV_per_atom": 149, "magnetic_order": "ferromagnetic", "kind_of_order_is_decided_in_this_method": false}, "notes_on_the_results": {"notes": ["The plasma frequency is 4.68 eV in the ab plane and 4.86 along c, with a root mean square of 4.74.", "The resistivity times λ is 16.9 × 10⁻¹⁶ Ω m² in the ab plane and 13.3 along c, with a harmonic mean of 15.5.", "The mean plasma frequency is 4.58 eV for the majority spin and 1.24 eV for the minority spin, which add in squares. In these sums the two spins have 0.17 and 0.23 states per eV and atom, with root-mean-square velocities of 8.39 and 1.92 × 10⁵ m/s. With one relaxation time, the current's spin polarisation is 86%, in favour of the majority spin.", "The remaining notes are on the crystal's structure and ground state.", "The magnetic order is undecided, since the lowest states are too close to rank with confidence."]}, "run_times": {"this_property": ["r²SCAN single point with band energies, 3 runs (12 atoms, 600 k-points, spin-polarised): from 16 s (bands at 105 k-points) to 23 s (bands at 320 k-points) on 16 vCPUs (Intel Xeon), summing to 62 s.", "BoltzTraP2, band interpolation and Boltzmann transport, 2 runs (12 atoms, 17 bands): 30 s (56 irreducible k-points) and 34 s (105 irreducible k-points) on 4 vCPUs (Intel Xeon).", "Together these used 21 vCPU-minutes."]}}